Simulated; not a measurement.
{"formula": "LiNb3O8", "space_group": "P2_1/c", "property": "relaxed structure and ground state", "method": {"name": "LDA", "program": "dft", "in_general": "The crystal is relaxed with density functional theory in a plane-wave PAW code, using LDA, the local density approximation, with spin. DFT starts from a learned potential's guess (PET-MAD or PET-OMat) where that lies near the starting structure, and from the starting structure too where the guess goes far. A few collinear magnetic orders are tried wherever a moment survives, and the relaxation keeps the starting symmetry unless such an order lowers it. All this is at 0 K, for perfectly ordered crystals, without zero-point energy, spin–orbit coupling, a Hubbard U or long-range dispersion forces.", "caveats": ["Its PAW files were made for PBE, and in tests two programs' LDA formation energies typically differed by 0.01 eV per atom, and by 0.02 in oxides."]}, "structure": {"cell": {"a": 7.38, "b": 4.968, "c": 15.104, "beta": 107.55}, "sites": [["Li", "4e", 0.245, 0.2443, 0.0814], ["Nb", "4e", 0.018, 0.7456, 0.1639], ["Nb", "4e", 0.2498, 0.7488, 0.4253], ["Nb", "4e", 0.4921, 0.2392, 0.3317], ["O", "4e", 0.0048, 0.0703, 0.0985], ["O", "4e", 0.0866, 0.5814, 0.785], ["O", "4e", 0.1483, 0.0738, 0.4528], ["O", "4e", 0.2383, 0.5964, 0.1551], ["O", "4e", 0.274, 0.0789, 0.8452], ["O", "4e", 0.3534, 0.6003, 0.5403], ["O", "4e", 0.4131, 0.0712, 0.2161], ["O", "4e", 0.4618, 0.5766, 0.8998]], "relaxed_in": "LDA", "starting_structure": "a measured one from the Crystallography Open Database", "before_relaxation": {"space_group": "P2_1/c", "cell": {"a": 7.457, "b": 5.033, "c": 15.262, "beta": 107.34}, "sites": [["Li", "4e", 0.2403, 0.2327, 0.0799], ["Nb", "4e", 0.0167, 0.7424, 0.1646], ["Nb", "4e", 0.2508, 0.7451, 0.4249], ["Nb", "4e", 0.4917, 0.2304, 0.3315], ["O", "4e", 0.0005, 0.0598, 0.0989], ["O", "4e", 0.0852, 0.5886, 0.7843], ["O", "4e", 0.1472, 0.0613, 0.4515], ["O", "4e", 0.2354, 0.6, 0.1558], ["O", "4e", 0.2775, 0.0855, 0.8449], ["O", "4e", 0.3551, 0.6077, 0.5389], ["O", "4e", 0.4154, 0.0674, 0.2183], ["O", "4e", 0.4625, 0.5796, 0.8994]]}}, "values": {"volume_Å3_per_atom": 11.0, "density_g_per_cm3": 5.2, "formation_energy_eV_per_atom": -2.948, "band_gap_eV": 3.16, "least_direct_gap_eV": 3.22, "magnetic_order": "none"}, "measured": ["Measured at an unlisted temperature: a = 7.457 Å, b = 5.033 Å, c = 15.262 Å and β = 107.34° (Acta Chemica Scandinavica, 1971; COD 9015591). The relaxed volume is 3.4% smaller. In the measured cell, the relaxed fractional coordinates put every atom within 0.07 Å of its measured place."], "notes_on_the_results": {"notes": ["Relaxed LiNb₃O₈: space group P2_1/c, 48 atoms in the primitive cell, 11.00 Å³ per atom, 5.20 g/cm³", "Neighbours: Li has 6 O at 2.06 to 2.28 Å [LiO₆ octahedron, uneven bonds, angles 77 to 104°]. Nb1, Nb2 and Nb3 have 6 O at 1.83 to 2.29 Å [NbO₆ octahedron, uneven bonds, angles 75 to 106°]. O1, O3, O7 and O8 have 2 Nb at 1.86 to 2.01 Å and 1 Li at 2.06 to 2.28 Å. O2 and O5 have 3 Nb at 1.91 to 2.29 Å. O4 and O6 have 2 Nb (1 at 1.83 and 1 at 2.07 to 2.08 Å) and 1 Li at 2.06 to 2.08 Å. The shortest Li–Nb distance is 3.16 Å and Nb–Nb 3.19 Å.", "Formation energy: −2.948 eV per atom, from bcc Li (space group Im-3m), bcc Nb (space group Im-3m) and O₂ molecules.", "Magnetism: no moments survive from a start with parallel spins.", "Band gap (LDA): 3.16 eV, indirect, from the zone-boundary point k = (0.5, 0, 0) to a point near k = (0, 0.29, 0). The least direct gap is 3.22 eV, at a point near k = (0, 0.33, 0). Here k is in the reciprocal axes of the conventional cell."]}, "run_times": {"this_calculation": ["The learned potential PET-MAD, first guess at the structure, which DFT may not use (48 atoms): 13 s on 4 vCPUs (Intel Xeon).", "LDA single point, 2 runs (48 atoms): 13 s (18 k-points, spin-polarised) and 16 s (80 k-points) on 16 vCPUs (AMD EPYC).", "LDA relaxation (48 atoms, 18 k-points, 9 steps): 20 s on 16 vCPUs (AMD EPYC).", "LDA single point with band energies, 2 runs (48 atoms, 18 k-points): 11 s (bands at 30 k-points) and 15 s (bands at 57 k-points) on 16 vCPUs (AMD EPYC).", "Together these used 21 vCPU-minutes."]}}